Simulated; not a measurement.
{"property": "core-level binding energies and their shifts (XPS)", "surface": "amorphous SiO₂ with 4.1 OH per nm²", "species": "What this step leaves on the surface.", "step": "Surface group's replacement, on amorphous SiO₂ with 4.1 OH per nm²: CF₃COOH replaces a surface OH with O₂CCF₃, releasing H₂O", "equation": "OH* + CF₃COOH → O₂CCF₃* + H₂O", "notation": "A star marks what is bound to the surface.", "molecules": ["CF₃COOH, trifluoroacetic acid", "H₂O, water"], "structure_from": "r²SCAN+rVV10 in our DFT code relaxed it, after a search with a learned potential. In that functional the step's energy is -0.07 eV, where a negative one is downhill. That doesn't show that the step occurs, and the product may have lower forms.", "series": ["Core levels after a step on several surfaces: CF₃COOH replaces a surface OH with O₂CCF₃, releasing H₂O, changing the surface", "Core levels after a step on amorphous SiO₂ with 4.1 OH per nm²: HY replaces a surface OH with Y, releasing H₂O, changing the molecule HY"], "slab": "The slab was cut from a glass that the learned potential PET-MAD-S 1.6 quenched from the melt, and that r²SCAN+rVV10 relaxed to zero stress. Its lower part is held, and the cut bonds there are capped with H or OH. That potential chose which silanols to condense, and annealed the top, and r²SCAN+rVV10 then chose among several forms. Here its cell has 61 O, 29 Si, 11 H, 2 C and 3 F in all, on 1.45 nm², which makes 0.69 of the added species per nm². This is one patch of 1.5 nm² of one glass, whose sites differ from each other and from other patches'. It has strained small rings, and hollows about 5 Å deep. The clean face is metastable, as a rearranged form of a slab of 101 atoms lies about 1.6 eV lower in r²SCAN+rVV10.", "definition": "A binding energy is the energy that takes one electron out of that atom's core shell, with the other electrons relaxed and the nuclei held, as in the main line of an X-ray photoelectron spectrum (XPS). It counts from the clean face's vacuum level, with the substrate's own lines held where they are on the clean face, as spectra are aligned in practice. A measured spectrum counts from the sample's Fermi level, and so lies several eV lower, so it's the distances between the lines here, the substrate's included, that compare with one. A shift is this line less the other, so that a positive one is a higher binding energy. Its initial-state part is the change in the depth of the shell's Kohn–Sham level without a hole, and its final-state part is the rest, which is negative where the hole is better screened. Satellites, multiplets and vibrations are left out.", "method": "Plane-wave PAW DFT in VASP 6.6.1, in r²SCAN, HSE06 and PBEsol, all on that one structure, with a cutoff of 450 eV, real-space projectors, Gaussian smearing of 0.05 eV, the Γ point, and the Coulomb kernel cut off across the vacuum. The PAW files are O, Si_GW, H, C and F. Each energy is the difference of two self-consistent total energies, with and without the hole (ΔSCF). The hole is spherical and has no spin, and the rest of the core is frozen. The runs have no spin. The electron leaves the slab. Our own classical correction turns the thin slab, with a hole in every cell, into a thick solid with one hole. It treats the hole as a charge in a layered dielectric (after Komsa and Pasquarello, Phys. Rev. Lett. 110, 095505, 2013), whose permittivity is the slab's own answer to a field in r²SCAN. With a hole the bands' fillings are held, with few or no empty bands, so VASP's warnings of too few bands and of their order are expected. The energy is minimised until a step gains under 3 meV, or for at most 16 steps (twice, if those still gain over 30), in PBEsol from the ground state's orbitals, and then in each other functional from the last one's. That aims at the state which grows out of the ground state, though where the hole pulls an empty level down, electrons can drift into it. Charges are Bader's, from critic2, and count the hole's own. They're only a rough guide to a shift, since a hole makes its atom's basin swell, and the border between two atoms of one element moves easily. So a species' gain of Bader electrons overstates what the hole draws from the slab, most of all where its atom is bonded to the surface. A bond here is a distance within about 0.4 Å of the sum of two covalent radii.", "scale": "The calculation gives only differences, so each functional is made to match one measured line of each element, which no shift depends on: O 1s at 539.9 eV in H2O gas (as given by Ozaki et al., 2016); F 1s at 694.31 eV in HF gas (as given by Beach, 1985); C 1s at 290.84 eV in CH4 gas (as given by Wang and Chong, 2025); Si 2p3/2 at 107.1 eV in SiH4 gas (our estimate from the 107.3 eV that Ozaki et al., 2016 give for Si 2p, which we take for the doublet's centre).", "known_errors": "Our lab check was on OH, water and small molecules on oxides, half of them on TiO₂. r²SCAN missed 14 measured shifts between two lines of one element in one sample by 0.30 eV on average, or 11% of their mean size (HSE06 by 0.31 eV and PBEsol by 0.29 eV), and by 1.1 at most, and had the right sign in 14 of the 14 of 0.2 eV or more. It missed 4 distances between lines of unlike elements by 0.34 eV on average, or 0.16% (HSE06 by 0.26 eV and PBEsol by 0.53 eV), and by 0.5 at most. That met our own marks. It had no case like this one, with such a species on this sort of substrate, so these values' errors may be larger. On the molecules by which we chose the PAW files, r²SCAN's shifts differed on average from those of all-electron PySCF, whose whole core relaxes, by 0.03 eV for O (2%; 8 molecules; 0.05 eV in the final-state part alone), 0.03 eV for F (3%; 8 molecules; 0.01 eV in the final-state part alone), 0.05 eV for C (1%; 10 molecules; 0.03 eV in the final-state part alone) and 0.18 eV for Si (7%; 6 molecules; 0.11 eV in the final-state part alone). In tests on a few insulators and semiconductors, a line moved by 0.03 eV on average and 0.16 at most with the holes twice as far apart, at the same coverage (21 holes, in PBEsol); by 0.03 eV on average and 0.10 at most with a thicker slab (9 holes, in PBEsol); by 0.01 eV on average and 0.08 at most with a finer k-mesh (15 holes, in PBEsol); by 0.03 eV on average and 0.13 at most with a cutoff of 600 eV and exact projectors (9 holes, in r²SCAN). Between our thin slabs of one compound, the distance of the substrate's own lines from each other varies by up to about 0.4 eV (0.7 in SrTiO₃). No shift of a surface species from a free molecule was checked against measurements, and such a one also has the error of the face's vacuum level. The lines are for this coverage, and include the field of the species in the other cells. In three PBEsol tests outside metals, a quarter of the coverage moved a line by 0.14 to 0.37 eV, or 14 to 27% of the species' change to the vacuum level. A line also depends on its structure: bonds 0.02 Å shorter moved one molecule's Hf 4f by 0.22 eV.", "substrate": {"about": "Its own lines are of a hole on one atom near the clean slab's middle, which is only 5 Å under its outermost atoms, moved by their initial-state shifts to the mean of that element's atoms there.", "binding_energy_eV": {"Si 2p3/2": {"r²SCAN": 108.86, "HSE06": 108.91, "PBEsol": 108.59}, "O 1s": {"r²SCAN": 538.2, "HSE06": 538.17, "PBEsol": 538.16}}, "standard_deviation_of_those_atoms'_levels_in_r²SCAN_eV": {"Si": 0.18, "O": 0.16}, "electronic_permittivity_in_the_slab's_middle_in_r²SCAN": 2.3, "change_of_the_vacuum_level_from_the_clean_face's_in_r²SCAN_eV": 0.43}, "lines": [{"line": "O 1s", "atom": "O1", "which_is": "O in C2F3O2, bonded to C, and to Si of the surface", "atoms_like_it_with_itself": 1, "bond_lengths_ang": {"C": [1.32], "surface Si": [1.67]}, "height_over_the_clean_face's_outermost_heavy_atom_ang": -0.5, "binding_energy_eV": {"r²SCAN": 539.82, "HSE06": 539.82, "PBEsol": 539.75}, "shifts": [{"from": "the substrate's own line", "eV": {"r²SCAN": 1.61, "HSE06": 1.65, "PBEsol": 1.59}, "initial-state_part_in_r²SCAN_eV": 1.44, "final-state_part_in_r²SCAN_eV": 0.17}, {"from": "free CF3COOH's O bonded to C", "eV": {"r²SCAN": 0.35, "HSE06": 0.32, "PBEsol": 0.27}, "initial-state_part_in_r²SCAN_eV": 1.4, "final-state_part_in_r²SCAN_eV": -1.05}], "in_r²SCAN": {"bader_charge_without_and_with_the_hole_e": [-1.37, -0.77], "species'_gain_of_bader_electrons_with_the_hole": 0.14, "correction_for_the_hole's_images_already_included_eV": 2.29}}, {"line": "F 1s", "atom": "F2", "which_is": "F in C2F3O2, bonded to C", "atoms_like_it_with_itself": 3, "bond_lengths_ang": {"C": [1.33]}, "height_over_the_clean_face's_outermost_heavy_atom_ang": 1.8, "binding_energy_eV": {"r²SCAN": 694.03, "HSE06": 694.07, "PBEsol": 693.94}, "shifts": [{"from": "free CF3COOH's F bonded to C", "eV": {"r²SCAN": -0.54, "HSE06": -0.55, "PBEsol": -0.59}, "initial-state_part_in_r²SCAN_eV": 0.07, "final-state_part_in_r²SCAN_eV": -0.61}], "in_r²SCAN": {"bader_charge_without_and_with_the_hole_e": [-0.65, 0.08], "species'_gain_of_bader_electrons_with_the_hole": 0.06, "correction_for_the_hole's_images_already_included_eV": 2.52}}, {"line": "C 1s", "atom": "C3", "which_is": "C in C2F3O2, bonded to 2 O and C", "atoms_like_it_with_itself": 1, "bond_lengths_ang": {"O": [1.2, 1.32], "C": [1.55]}, "height_over_the_clean_face's_outermost_heavy_atom_ang": -0.1, "doubt": "Its energy was slow to settle, probably as electrons drifted into a level that the hole pulls down. So every functional's value may include some or all of that transfer, and a measured line may be split, or lie higher. ", "binding_energy_eV": {"r²SCAN": 295.84, "HSE06": 296.18, "PBEsol": 295.61}, "shifts": [{"from": "free CF3COOH's C bonded to 2 O and C", "eV": {"r²SCAN": -0.56, "HSE06": -0.48, "PBEsol": -0.63}, "initial-state_part_in_r²SCAN_eV": 0.61, "final-state_part_in_r²SCAN_eV": -1.17}], "in_r²SCAN": {"bader_charge_without_and_with_the_hole_e": [1.74, 0.63], "species'_gain_of_bader_electrons_with_the_hole": 0.18, "correction_for_the_hole's_images_already_included_eV": 2.33}}, {"line": "O 1s", "atom": "O4", "which_is": "O in C2F3O2, bonded to C", "atoms_like_it_with_itself": 1, "bond_lengths_ang": {"C": [1.2]}, "hydrogen_bonds": ["accepted from O, 1.80 Å from the H"], "height_over_the_clean_face's_outermost_heavy_atom_ang": -0.3, "binding_energy_eV": {"r²SCAN": 538.94, "HSE06": 538.97, "PBEsol": 538.89}, "shifts": [{"from": "the substrate's own line", "eV": {"r²SCAN": 0.74, "HSE06": 0.8, "PBEsol": 0.73}, "initial-state_part_in_r²SCAN_eV": 0.57, "final-state_part_in_r²SCAN_eV": 0.17}, {"from": "free CF3COOH's O bonded to C", "eV": {"r²SCAN": -0.52, "HSE06": -0.52, "PBEsol": -0.59}, "initial-state_part_in_r²SCAN_eV": 0.53, "final-state_part_in_r²SCAN_eV": -1.05}], "in_r²SCAN": {"bader_charge_without_and_with_the_hole_e": [-1.18, -0.66], "species'_gain_of_bader_electrons_with_the_hole": 0.12, "correction_for_the_hole's_images_already_included_eV": 2.33}}, {"line": "C 1s", "atom": "C5", "which_is": "C in C2F3O2, bonded to 3 F and C", "atoms_like_it_with_itself": 1, "bond_lengths_ang": {"F": [1.32, 1.33, 1.34], "C": [1.55]}, "height_over_the_clean_face's_outermost_heavy_atom_ang": 0.8, "binding_energy_eV": {"r²SCAN": 298.49, "HSE06": 298.75, "PBEsol": 298.22}, "shifts": [{"from": "free CF3COOH's C bonded to 3 F and C", "eV": {"r²SCAN": -0.64, "HSE06": -0.63, "PBEsol": -0.7}, "initial-state_part_in_r²SCAN_eV": 0.1, "final-state_part_in_r²SCAN_eV": -0.74}], "in_r²SCAN": {"bader_charge_without_and_with_the_hole_e": [1.93, 0.95], "species'_gain_of_bader_electrons_with_the_hole": 0.08, "correction_for_the_hole's_images_already_included_eV": 2.44}}, {"line": "Si 2p3/2", "atom": "Si6", "which_is": "surface Si bonded to 3 O, and to O of the species", "atoms_like_it_with_itself": 1, "bond_lengths_ang": {"O": [1.59, 1.6, 1.63], "species O": [1.67]}, "height_over_the_clean_face's_outermost_heavy_atom_ang": -1.8, "binding_energy_eV": {"r²SCAN": 109.32, "HSE06": 109.39, "PBEsol": 109.04}, "shifts": [{"from": "the substrate's own line", "eV": {"r²SCAN": 0.46, "HSE06": 0.48, "PBEsol": 0.45}, "initial-state_part_in_r²SCAN_eV": 0.38, "final-state_part_in_r²SCAN_eV": 0.08}], "in_r²SCAN": {"bader_charge_without_and_with_the_hole_e": [3.23, 3.49], "correction_for_the_hole's_images_already_included_eV": 2.18}}], "agreement_of_the_functionals": {"shifts_whose_sign_they_agree_on": 8, "shifts_whose_sign_they_disagree_on": 0, "their_mean_span": "0.07 eV, or 11% of the shifts' mean size"}, "clean_face's_top_atoms'_binding_energies_in_r²SCAN_eV": ["O bonded to H and Si, 0.0 Å deep: 537.80", "O bonded to H and Si, 0.4 Å deep: 538.92", "Si bonded to 4 O, 1.7 Å deep: 108.88", "O bonded to 2 Si, 2.8 Å deep: 538.15"], "structure": {"about": "In Å, with z along the outward normal. The atoms with lines are numbered, and the rest of the species and the slab's nearest atoms follow.", "cell_ang": [[12.048, 0.0, 0.0], [-0.184, 12.041, 0.0], [0.0, 0.0, 23.0]], "atoms": ["O1 0.00 0.00 0.00", "F2 1.38 -0.29 2.34", "C3 0.78 0.97 0.42", "O4 0.71 2.14 0.15", "C5 1.90 0.40 1.33", "Si6 -1.07 -0.03 -1.29", "F 2.67 -0.42 0.60", "F 2.65 1.38 1.81", "O -2.56 0.28 -0.80", "O -0.63 1.12 -2.31", "O -0.84 -1.54 -1.85", "H 0.27 3.89 0.16", "O -0.29 4.68 0.20", "Si 0.25 -2.19 -2.90", "Si -0.91 1.67 -3.80", "Si -3.96 1.17 -0.79", "O 1.20 -0.96 -3.31", "O 3.15 -3.24 -0.80", "H -3.18 -2.41 -1.27", "O 3.63 -1.12 -2.42", "O -3.38 0.15 -3.64", "Si 4.24 -2.46 -1.73", "O 5.44 -2.04 -0.75", "O -1.01 0.39 -4.79", "H -2.09 4.29 0.26"]}, "run_times": ["the ground state of a slab in VASP, in PBEsol and then r²SCAN and then HSE06, with its answer to a field (106 atoms): 924 s on 16 vCPUs (AMD EPYC).", "a core hole of a slab in VASP, in PBEsol and then r²SCAN and then HSE06, 6 runs (106 atoms): 298 to 826 s each on 16 vCPUs (AMD EPYC, Intel Xeon)."]}